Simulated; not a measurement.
{"formula": "Rh7Sb", "space_group": "Fm-3m", "property": "Mössbauer parameters", "of": {"nucleus": "121Sb"}, "method": {"name": "r²SCAN", "program": "dft", "known_error": "In our tests its isomer shifts missed 16 measured ones by 0.5 mm/s on average, and its quadrupole couplings missed 83 measured ones of various elements, three of them Sb's, by 10% in the median."}, "notes": ["The parameters are for atoms at rest. Velocities are for the γ ray of 37.13 keV.", "The isomer shift is against InSb, from the density at the nucleus by a straight line that is fitted to the measured shifts of 16 sites. In our tests that line put InSb itself at +0.47 mm/s, and not at zero. How well it ranks similar crystals hasn't been tested.", "The values leave out spin–orbit coupling."], "values": {"sites": {"Sb": {"isomer_shift_mm_per_s": 2.27, "quadrupole_coupling_mm_per_s": 0}}}, "structure": {"cell": {"a": 7.724}, "sites": [["Rh", "4a", 0, 0, 0], ["Rh", "24d", 0, 0.25, 0.25], ["Sb", "4b", 0.5, 0.5, 0.5]], "relaxed_in": "r²SCAN", "starting_structure": "a calculated one from the Alexandria database"}, "ground_state": {"method": "r²SCAN", "program": "dft", "energy_above_hull_meV_per_atom": 18, "magnetic_order": "none"}, "notes_on_the_results": {"notes": ["By Löwdin's projections, Sb's valence shell holds 1.50 s and 3.14 p electrons. These counts move charge from anions to cations, so they compare only between sites with like neighbours, and to about 0.03 electron. In a few test crystals an s electron was worth about −19 mm/s of shift, and a p electron +1."]}, "run_times": {"this_property": ["r²SCAN single point with electric field gradients, 2 runs (8 atoms): 13 s (12×12×12 k-mesh) and 17 s (15×15×15 k-mesh) on 4 vCPUs (AMD EPYC).", "r²SCAN single point (8 atoms, 9×9×9 k-mesh): 11 s on 4 vCPUs (AMD EPYC).", "Together these used 2.7 vCPU-minutes."]}}